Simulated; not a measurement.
{"formula": "BaIn2Sn", "space_group": "P2_1/m", "property": "orbital make-up of the electronic states", "method": {"name": "r²SCAN, with Löwdin's projections of the states", "program": "our DFT code", "known_error": "In our tests on 61 crystals, our DFT code and VASP agreed within 0.05 eV on a centre and 1 point on a share nine times in ten, but another choice of orbitals often changes a share by 10 to 60% of itself, and typically moves a centre by 0.1 eV, or by 0.3 for an early metal's d and 0.7 for a metal's p."}, "notes": ["Our DFT code projects the states on free atoms' orbitals, made orthogonal by Löwdin's method, and our own script averages over energy, so counts and shares are approximate.", "A shell's centre is the mean energy of the middle 80% of its filled states, over all its element's atoms, and its marks are the means around their 10% and 90% points. Its count includes its share of the bonds, so a formally empty shell has one too.", "Energies are from the Fermi level, and states are counted down to −17 eV. A shell may have gaps between its marks, so its centre is a mean and needn't be a level. Weight in a distant band can pull a mark far out, and the centre too.", "Densities of states are of both spins, and are converged to about 5%, except beside narrow peaks and in dips. Those at the Fermi level are averaged over about 0.1 eV, so beside a steep edge they take in its tail.", "The rest of the states lies in shells that aren't named, such as most elements' outer s, or in no orbital, as between the atoms. Most metals' empty p shells aren't projected on, so their neighbours' counts and shares take in part of that weight.", "The empty d shell of Ba is projected on for the shares, and not for the counts.", "The d shell of Ba is wide enough to take in part of the neighbours' states, so its weight at the Fermi level can be too high.", "These states are calculated without spin–orbit coupling, which would split Ba 5p, In 5p and Sn 5p."], "structure": {"cell": {"a": 5.368, "b": 4.927, "c": 10.312, "beta": 103.97}, "sites": [["Ba", "2e", 0.1018, 0.25, 0.215], ["In", "2e", 0.5469, 0.25, 0.9422], ["In", "2e", 0.7476, 0.25, 0.5103], ["Sn", "2e", 0.3207, 0.25, 0.6578]], "relaxed_in": "r²SCAN", "starting_structure": "a calculated one from the Alexandria database"}, "values": {"filled_shells": {"Ba 5p": {"electrons_per_atom": 6.0, "centre_eV": -14.33, "lower_mark_eV": -14.5, "upper_mark_eV": -14.2}, "In 5s": {"electrons_per_atom": 1.3, "centre_eV": -5.42, "lower_mark_eV": -8.6, "upper_mark_eV": -1.7}, "In 5p": {"electrons_per_atom": 2.3, "centre_eV": -2.71, "lower_mark_eV": -8.2, "upper_mark_eV": -0.5}, "Sn 5s": {"electrons_per_atom": 1.4, "centre_eV": -7.62, "lower_mark_eV": -9.4, "upper_mark_eV": -3.7}, "Sn 5p": {"electrons_per_atom": 3.0, "centre_eV": -2.89, "lower_mark_eV": -6.4, "upper_mark_eV": -1.0}}, "states_at_the_fermi_level_per_eV_per_atom": 0.36, "mean_states_per_eV_per_atom_in_ranges_from_the_fermi_level": {"−1.5 to 0 eV": 0.46, "−0.3 to 0 eV": 0.32, "0 to 0.3 eV": 0.33, "0 to 1.5 eV": 0.47}, "shares_at_the_fermi_level_percent": {"In 5p": 40, "Ba 5d": 29, "Sn 5p": 14, "In 5s": 10, "Sn 5s": 3, "the rest": 4}, "states_at_the_fermi_level_per_eV_per_atom_of_its_element": {"Ba 5d": 0.42, "In 5s": 0.075, "In 5p": 0.29, "Sn 5s": 0.044, "Sn 5p": 0.2}}, "ground_state": {"method": "r²SCAN", "program": "our DFT code", "energy_above_hull_meV_per_atom": 55, "magnetic_order": "none"}, "notes_on_the_results": {"notes": ["Within 1.5 eV of the Fermi level the density of states, per eV and atom and averaged over about 0.1 eV, is highest (0.62) at the upper end of that range. Within 1.5 eV of the Fermi level it is lowest (0.29) at −0.25 eV."]}, "run_times": {"this_property": ["Our DFT code, r²SCAN single point with density of states, 2 runs (8 atoms, 196 k-points, 1,183-point k-mesh for the density of states): 42 to 44 s each on 16 vCPUs (AMD EPYC).", "Of these, the runs added for the analysis of the shells (methods run: r²SCAN) used 12 vCPU-minutes.", "Of these, the runs added for the analysis of the Fermi level (methods run: r²SCAN) used 11 vCPU-minutes.", "A calculation may also rest on runs that weren't added for it."]}}